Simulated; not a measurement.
{"formula": "Li3LaY2Te6", "space_group": "C2/m", "property": "relaxed structure and formation energy", "method": {"name": "r²SCAN+rVV10", "program": "dft"}, "notes": ["A learned potential took the relaxation's first steps, and DFT finished it. No distortion of lower symmetry was looked for, except any that an order of spins or orbitals brings, so the crystal may be unstable against one.", "The values with spin–orbit coupling rest on a further run, with no atom moved. All the others leave it out.", "The hull is built from a list of measured and predicted phases of these elements, in the same method. Most of those were relaxed by a learned potential and then loosely by DFT, which in a few left the potential's cell as it was.", "In our tests the cohesive energies of 22 transition metals missed by 0.4 eV per atom on average, and a compound carries its elements' errors in proportion.", "A label such as Li1 counts that element's sites, in the structure's order.", "The formation energy is relative to bcc Li, double hcp La, hcp Y (ferromagnetic in r²SCAN+rVV10, unlike the real metal; the moments lower that metal by about 40 meV per Y atom) and trigonal Te.", "Our list of phases has no other structure of this formula, so none was compared.", "The gap in r²SCAN+rVV10 is typically 20 to 30% too narrow, by our tests.", "With spin–orbit coupling a gap in r²SCAN+rVV10 is usually too narrow, so it needn't be nearer the real one than the gap without."], "structure": {"cell": {"a": 7.614, "b": 13.191, "c": 7.471, "beta": 109.82}, "sites": [["Li", "2a", 0, 0, 0], ["Li", "4g", 0, 0.3335, 0], ["La", "2d", 0, 0.5, 0.5], ["Y", "4h", 0, 0.1665, 0.5], ["Te", "4i", 0.2415, 0, 0.7595], ["Te", "8j", 0.2418, 0.1725, 0.2425]], "relaxed_in": "r²SCAN+rVV10", "before_relaxation": {"source": "a calculated one from the Alexandria database", "space_group": "C2/m", "cell": {"a": 7.65, "b": 13.253, "c": 7.511, "beta": 109.85}, "sites": [["Li", "2a", 0, 0, 0], ["Li", "4g", 0, 0.3333, 0], ["La", "2d", 0, 0.5, 0.5], ["Y", "4h", 0, 0.1666, 0.5], ["Te", "4i", 0.2421, 0, 0.7595], ["Te", "8j", 0.2419, 0.1722, 0.2423]]}}, "values": {"formation_energy_eV_per_atom": -1.547, "energy_above_hull_meV_per_atom": 14, "cohesive_energy_eV_per_atom": 4.28, "band_gap_eV": 1.3, "gap_is_direct": false, "least_direct_gap_eV": 1.86, "density_g_per_cm3": 5.19, "volume_Å3_per_atom": 29.41, "magnetic_order": "none", "formation_energy_with_spin_orbit_eV_per_atom": -1.54, "band_gap_with_spin_orbit_eV": 1.07, "least_direct_gap_with_spin_orbit_eV": 1.76, "dimensions_of_bonding": 3, "is_polar": false, "nearest_neighbours_Å": {"Li–Te": 2.97, "Y–Te": 3.08, "La–Te": 3.19}, "neighbours": {"Li1": "6 Te (2 at 2.97 and 4 at 3.10 Å) [LiTe₆ octahedron, angles 85 to 95°]", "Li2": "6 Te (2 at 2.99 and 4 at 3.09 Å) [LiTe₆ octahedron, angles 87 to 95°]", "La": "6 Te (4 at 3.19 and 2 at 3.20 Å) [LaTe₆ octahedron]", "Y": "6 Te (4 at 3.08 and 2 at 3.09 Å) [YTe₆ octahedron]", "Te1": "3 Li (1 at 2.97 and 2 at 3.09 Å), 2 Y at 3.09 Å and 1 La at 3.20 Å", "Te2": "3 Li (1 at 2.99, 1 at 3.09 and 1 at 3.10 Å), 2 Y at 3.08 Å and 1 La at 3.19 Å"}, "lowest_mixture_of_other_formulas": [{"formula": "LiYTe2", "space_group": "R-3m", "share_of_atoms": 0.667, "formation_energy_eV_per_atom": -1.532, "structure_is_by_analogy": true}, {"formula": "La2Te3", "space_group": "Pnma", "share_of_atoms": 0.208, "formation_energy_eV_per_atom": -1.885, "structure_is_by_analogy": true}, {"formula": "Li2Te", "space_group": "Fm-3m", "share_of_atoms": 0.125, "formation_energy_eV_per_atom": -1.178, "structure_is_from": "the Materials Project"}], "energy_above_that_mixture_meV_per_atom": 14}, "notes_on_the_results": {"notes": ["Through its 6 Te, each Li shares edges with 6 Li, 2 La and 4 Y, and corners with 2 La and 4 Y. Through its 6 Te, La shares edges with 6 Li and 6 Y, and corners with 6 Li. Through its 6 Te, Y shares edges with 6 Li, 3 La and 3 Y, and corners with 6 Li.", "No moments survive from a start with parallel spins.", "The band gap is indirect, from Γ to the zone-boundary point k = (0, 1, 0). The least direct gap lies at the zone-boundary point k = (0.5, 0.5, −0.5). Here k is in the reciprocal axes of the conventional cell."], "on_the_method": {"known_error": "On compounds with a large volume per atom in our tests, it missed measured formation enthalpies by 0.06 eV per atom and volumes by 1.7% on average. Its competing phases and elements may have used any of our builds. Put on one zero, their energies agreed within 0.13 meV per atom in nine of ten, but about one magnetic run in fifty ended in another state."}}, "run_times": {"relaxation_and_ground_state": ["The learned potential PET-MAD, first guess at the structure, which DFT may not use (12 atoms): 12 s on 4 vCPUs (AMD EPYC).", "r²SCAN+rVV10 single point, 2 runs (12 atoms, 3×3×3 k-mesh): 14 s and 29 s (spin-polarised) on 4 vCPUs (Intel Xeon).", "r²SCAN+rVV10 single point (12 atoms, 5×5×5 k-mesh): 10 s on 16 vCPUs (Intel Xeon).", "r²SCAN+rVV10 relaxation (12 atoms, 3×3×3 k-mesh, 4 steps): 7 s on 16 vCPUs (AMD EPYC).", "r²SCAN+rVV10 single point with band energies, 2 runs (12 atoms, 3×3×3 k-mesh): 9 s (bands at 28 k-points) and 17 s (bands at 77 k-points) on 16 vCPUs (Intel Xeon).", "r²SCAN+rVV10 single point with band energies (12 atoms, 3×3×3 k-mesh, bands at 10 k-points): 15 s on 4 vCPUs (Intel Xeon).", "r²SCAN+rVV10+SOC single point with band energies, 2 runs (12 atoms, 3×3×3 k-mesh): 6 s (with a search for the band edges over many further k-points) and 16 s (bands at 11 k-points) on 16 vCPUs.", "Together these used 22 vCPU-minutes."]}}